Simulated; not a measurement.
{"formula": "NdAsO4", "space_group": "I4_1/a", "property": "elastic stiffness", "method": {"name": "r²SCAN, from the stresses under strains of about 1% with the atoms relaxed, at 0 K", "program": "our DFT code", "known_error": "In our tests of r²SCAN on semiconductors and insulators without moments, the bulk modulus was typically 6% from the measured one (167 crystals), and the shear modulus 4%, mostly too high (57)."}, "notes": ["The constants are the independent ones, in Voigt's notation, with x along a and y in the plane of a and b.", "The first three moduli are a polycrystal's, as Hill's means of Reuss's and Voigt's bounds, and they give the sound speeds and the Debye temperature. The hydrostatic bulk modulus is a single crystal's, in the limit of zero pressure. The minimum conductivity is Cahill's estimate of what vibrations alone would carry in the same solid fully disordered, at high temperature, and isn't the crystal's.", "An elastically stable crystal can still have unstable vibrations.", "With 4f held in the core, any softening from those electrons' order or their response to a strain is left out. In our tests on 19 such crystals of trivalent lanthanides, eight of them elements, the bulk modulus was typically 4% from the measured one.", "The remaining notes are on the crystal's structure and ground state.", "Nd is calculated as trivalent, with its 4f electrons held in the core, so their moment and levels are left out. Its PAW file is pslibrary's, regenerated with an added f projector that was set by agreement with VASP.", "The gap in r²SCAN is usually too narrow, but the 4f levels that are left out, above all Pr's and Tb's, can really lie inside a wide gap, and make the real one narrower still."], "structure": {"origin_choice": 2, "cell": {"a": 5.121, "c": 11.634}, "sites": [["Nd", "4a", 0, 0.25, 0.125], ["As", "4b", 0, 0.25, 0.625], ["O", "16f", 0.1351, 0.004, 0.7024]], "relaxed_in": "r²SCAN", "starting_structure": "a calculated one from the Materials Project"}, "values": {"bulk_modulus_GPa": 149, "shear_modulus_GPa": 64.3, "young_modulus_GPa": 169, "poisson_ratio": 0.31, "elastically_stable": true, "elastic_constants_GPa": {"C11": 241, "C12": 125, "C13": 102, "C33": 211, "C44": 65.9, "C66": 83.1, "C16": -28.7}, "density_g_per_cm3": 6.16, "hydrostatic_bulk_modulus_GPa": 148, "bulk_modulus_bounds_GPa": [148, 150], "shear_modulus_bounds_GPa": [61.3, 67.3], "universal_anisotropy_index": 0.5, "bulk_over_shear_modulus": 2.32, "young_moduli_along_x_y_z_GPa": [142, 142, 154], "linear_compressibilities_along_x_y_z_per_TPa": [1.94, 1.94, 2.87], "longitudinal_sound_speed_km_per_s": 6.17, "transverse_sound_speed_km_per_s": 3.23, "mean_sound_speed_km_per_s": 3.61, "debye_temperature_K": 461, "minimum_lattice_thermal_conductivity_W_per_m_K": 1.3}, "ground_state": {"method": "r²SCAN", "program": "our DFT code", "energy_above_hull_meV_per_atom": 0, "magnetic_order_without_4f_moments": "none"}, "run_times": {"this_property": ["Our DFT code, r²SCAN relaxation in a fixed cell for the elastic constants, 4 runs (12 atoms, 128 k-points, 5 steps): 14 to 20 s each on 16 vCPUs (AMD EPYC), summing to 67 s.", "Our DFT code, r²SCAN relaxation in a fixed cell for the elastic constants (12 atoms, 128 k-points, 1 step): 18 s on 4 vCPUs (AMD EPYC).", "Together these used 19 vCPU-minutes."]}}